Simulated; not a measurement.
{"formula": "KYb3F10", "space_group": "Fm-3m", "property": "magnetic ground state among collinear orders", "method": {"name": "r²SCAN", "program": "dft", "known_error": "On compounds of Ce, Yb and the actinides in our tests, it told rightly whether a magnet has a net moment or is an antiferromagnet in 29 of 41, and gave moments to 30 of 43 that have no magnetic order. Its competing phases and elements may have used any of our builds. Put on one zero, their energies agreed within 0.13 meV per atom in nine of ten, but about one magnetic run in fifty ended in another state."}, "notes": ["The moments are spins alone, and a site's is that within a sphere whose radius is about 0.4 of its atom's shortest bond.", "The values with spin–orbit coupling rest on a further run, with no atom moved and the spins started along c. All the others leave it out.", "r²SCAN binds trivalent Yb too weakly, by about 0.6 eV for each Yb atom beyond its usual error, and divalent YbCl₂ by 0.4, in our tests against measurement. It also puts Yb's filled 4f levels too high, which narrows the gap of a compound of divalent Yb or closes it.", "Beside the open 4f shell of trivalent Ce, Eu or Yb, the gap in r²SCAN usually opens at the 4f levels, and was 4 to 8 times too narrow in our tests on five oxides.", "With spin–orbit coupling a gap in r²SCAN is usually too narrow, so it needn't be nearer the real one than the gap without."], "caution": "Some of these results are doubtful; see the notes after them.", "values": {"magnetic_order": "ferromagnetic", "kind_of_order_is_decided_in_this_method": false, "net_moment_μB_per_formula_unit": 3.0, "magnetisation_T": 0.19, "site_moments_μB": {"Yb": 0.97}, "with_spin_orbit": {"sizes_of_spin_moments_μB": {"Yb": 0.89}, "net_spin_moment_μB_per_formula_unit": 2.75}, "without_it_on_the_same_k_points": {"sizes_of_spin_moments_μB": {"Yb": 0.97}, "net_spin_moment_μB_per_formula_unit": 3.0}, "list_of_orders": [{"order": "parallel spins", "energy_meV_per_magnetic_atom": 0}, {"order": "spins opposed in half of the Yb–Yb pairs at 3.87 Å, none at 4.18 Å and half at 6.97 Å", "energy_meV_per_magnetic_atom": 0.1}, {"order": "spins opposed in 2/3 of the Yb–Yb pairs at 3.87 Å, none at 4.18 Å and 2/3 at 6.97 Å", "energy_meV_per_magnetic_atom": 0.1}, {"order": "spins opposed in none of the Yb–Yb pairs at 3.87 Å, half at 4.18 Å and half at 6.97 Å", "energy_meV_per_magnetic_atom": 0.2}, {"order": "spins opposed in 1/3 of the Yb–Yb pairs at 3.87 Å, 1/3 at 4.18 Å and 2/3 at 6.97 Å", "energy_meV_per_magnetic_atom": 0.2}]}, "structure": {"cell": {"a": 11.385}, "sites": [["K", "8c", 0.25, 0.25, 0.25], ["Yb", "24e", 0.2597, 0, 0], ["F", "32f", 0.3877, 0.3877, 0.3877], ["F", "48h", 0, 0.1655, 0.1655]], "relaxed_in": "r²SCAN", "starting_structure": "a measured one from the Crystallography Open Database"}, "ground_state": {"method": "r²SCAN", "program": "dft", "energy_above_hull_meV_per_atom": 0}, "notes_on_the_results": {"notes": ["By their coarse meshes of k-points, the list's energies can be several meV off.", "The lowest orders that were compared lie within 1 meV per magnetic atom of each other, so in this method the crystal would order only below about 10 K, if at all, unless other pairs of spins couple more strongly.", "The magnetic order is undecided, since the lowest states are too close to rank with confidence. One of them has opposed spins and no net moment, and the values are for another. The pairs that F bridges at over 140° are Yb–F–Yb at 4.18 Å (149°).", "This is the lowest state found from 14 collinear starts. The list's distances and energies, per Yb, are from rougher runs with fewer k-points, on the structure relaxed from parallel spins. An order that turns over less often, as with two layers up and two down, or unevenly, as with one spin in four, lies closer to parallel spins, at +0.1 meV per Yb with the full k-points, but isn't counted as the best other state. At least one more order whose period is longer than the shortest in its direction lies closer too, and isn't counted either. The list leaves out further states, from +0.2 up.", "The ground state's band edges weren't searched for again with spin–orbit coupling, so its gap with that may be too wide."]}}